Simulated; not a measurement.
{"material": "A free film of polar orthorhombic (Pca2₁) Hf0.5Zr0.5O2 with (001) faces, 6 layers of cations thick, at its crystal's own lattice, with 2 × (O replaced by 2 F) on each face of the cell", "series": ["A free film of polar orthorhombic (Pca2₁) Hf0.5Zr0.5O2 with (001) faces, 6 layers of cations thick, at its crystal's own lattice, with both faces ended alike. What changes is the ending.", "A free film of a compound in the phase polar orthorhombic (Pca2₁) with (001) faces, 6 layers of cations thick, at its crystal's own lattice, with 2 × (O replaced by 2 F) on each face of the cell. What changes is the compound.", "A free film of Hf0.5Zr0.5O2 with faces that come from the fluorite cube's {100}, 6 layers of cations thick, at its crystal's own lattice, with 2 × (O replaced by 2 F) on each face of the cell. What changes is the phase and its face.", "A free film of polar orthorhombic (Pca2₁) Hf0.5Zr0.5O2 with (001) faces, 6 layers of cations thick, at its crystal's own lattice, with n × (O replaced by 2 F) on each face of the cell. What changes is the number n.", "A free film of polar orthorhombic (Pca2₁) Hf0.5Zr0.5O2 with (001) faces, at its crystal's own lattice, with 2 × (O replaced by 2 F) on each face of the cell. What changes is the thickness."], "method": "Plane-wave PAW DFT in VASP 6.6.1, with static nuclei and a 600 eV cutoff, on a neutral periodic film of Zr6Hf6O20F8 with 14 Å of vacuum and a dipole correction. It was cut from the crystal's r²SCAN+rVV10 structure (indexed on a cell of 5.249, 5.038 and 5.061 Å at 90.0°, 90.0° and 90.0°), with a face of 5.038 × 5.249 Å at 90.0°. Hf and Zr fill alternate planes, which cross the film. Energies are on a 2×2 k-mesh that is shifted off Γ. Levels are on a 2×2 one with Γ, which can miss a band's edge, and so are HSE06's energies, as differences from r²SCAN+rVV10's. One-shot HSE06 is HSE06's energy and levels on r²SCAN+rVV10's orbitals, without self-consistency. There is no vibrational energy, substrate or electrode. The learned potential PET-MAD, with an electrostatic term of ours, relaxed 1220 arrangements of a face on 1 cut of the crystal, with the inside held, and then 68 whole films. With its steps, r²SCAN+rVV10 relaxed 2 structures, and this is the lowest. The others ended +0.00 eV from it. One that only DFT keeps may have little or no barrier against leaving its phase. No larger cell was searched, and no other phase unless the film fell into it. Every atom was free, with no symmetry. The other functionals' values are single points on that structure and on its crystal's. By our own marks, a film keeps its phase if at most a twentieth of its middle layers' bonds break, as few are new, and as vectors they lie within 0.35 Å of the crystal's on average. A bond that moves by over 1.2 Å counts as broken.", "known_errors": ["We have no measured energy for this sort of ending.", "The crystals' ionisation energies in HSE06, one-shot or self-consistent, against 9 from photoemission on oxides and GaN: 7% off on average (our mark is 10%), and 3 are too large in size; the changes between them are 71% off (mark 50%), and 24 of 27 go the right way. This missed our marks.", "A search with twice the effort, from another seed, found a lower form, by over 0.02 J/m², in 3 of 34 films with an ending or moved ions that keep their phase. The largest gain was 0.09 J/m², or 8% of their mean surface energy.", "The records give the forms so found, but a film with no such start may have missed as much.", "In PBEsol, Quantum ESPRESSO's energies for each area differ from VASP's by 1.1% on average, in 82 of our bare films.", "On average over the 306 of our bare Hf0.5Zr0.5O2 films that had both, one-shot HSE06 differs from self-consistent HSE06 by 0.2% in the energy for each area, +0.05 eV (+0.6%) in the ionisation energy and +0.13 eV (+2.4%) in the gap."], "doubts": ["Some of these results are doubtful; see the notes after them."], "thickness_at_the_crystal's_density_nm": 1.52, "r²SCAN+rVV10_phase": "Of the 42 bonds that its middle has as cut, it has broken 2, and it has made 4 new. As vectors they lie 0.60 Å from the crystal's. The coordination there is 6.7. So it has left its phase, as it was cut. Of the compound's crystals that we calculated, each turned and strained to fit, the nearest to its middle is monoclinic (P2₁/c), with the atoms a root-mean-square 0.10 Å off, and the next is non-polar orthorhombic (Pbcn), at 0.38 Å.", "energies": {"about": "The film's energy over that of its crystal and the gases, for the area of its two faces, so it's their mean. The cell takes up 8 HF and gives off 4 H2O, as free molecules at 0 K.", "excess_energy_J_per_m2": {"r²SCAN+rVV10": -1.424, "r²SCAN": -1.605, "PBEsol": -1.389, "LDA": -1.586, "one-shot HSE06": -1.538, "HSE06": -1.545}, "the_compound's_usual_phase": "monoclinic (P2₁/c)", "the_film's_energy_over_that_phase's_crystal_and_the_gases_meV_per_cation": {"r²SCAN+rVV10": -352.5, "r²SCAN": -386.3, "PBEsol": -326.4, "LDA": -392.4, "one-shot HSE06": -356.4, "HSE06": -357.8}, "its_own_crystal's_part_of_that_meV_per_cation": {"r²SCAN+rVV10": 39.3, "r²SCAN": 55.3, "PBEsol": 55.8, "LDA": 43.9, "one-shot HSE06": 66.7, "HSE06": 67.1}, "coverage": "7.56 × (O replaced by 2 F) per nm²", "energy_of_the_change_from_the_bare_film_eV": {"for": "each (O replaced by 2 F)", "r²SCAN+rVV10": -2.644, "r²SCAN": -2.541, "PBEsol": -2.314, "LDA": -2.738, "one-shot HSE06": -2.352, "HSE06": -2.355, "methods_agree_on_the_sign": "yes"}}, "r²SCAN+rVV10_stress": {"about": "The film's stress beyond its crystal's, as the mean of its two faces. It's positive where a face would shrink, and x is along the cell's first axis.", "excess_stress_N_per_m": {"xx": -5.81, "yy": -6.01, "xy": -0.01}}, "r²SCAN+rVV10_polarisation": {"the_crystal's_bound_charge_by_formal_charges": "0.91 e on each face of the cell (55 μC/cm²), positive on the bottom"}, "levels_eV": {"the_top's_vacuum_over_the_bottom's": {"r²SCAN+rVV10": 0.0, "r²SCAN": 0.0, "PBEsol": 0.0, "LDA": 0.0, "HSE06": 0.0}, "about_the_edges": "Against the vacuum beside each face. The film's own edges are its last filled and first empty levels, wherever in the film they lie.", "the_film's_own_edges": {"r²SCAN+rVV10": {"top": {"ionisation_energy": 7.8, "electron_affinity": 3.36}, "bottom": {"ionisation_energy": 7.8, "electron_affinity": 3.36}, "gap": 4.44}, "one-shot HSE06": {"top": {"ionisation_energy": 8.54, "electron_affinity": 2.89}, "bottom": {"ionisation_energy": 8.54, "electron_affinity": 2.89}, "gap": 5.64}, "HSE06": {"top": {"ionisation_energy": 8.57, "electron_affinity": 3.02}, "bottom": {"ionisation_energy": 8.57, "electron_affinity": 3.02}, "gap": 5.55}}}, "r²SCAN+rVV10_structure": {"about": "Coordinations are Hoppe's effective ones, with their weighted bond lengths. An anion's charge is Bader's, with its hydrogens'. A face's anions are those down to 1.2 Å under its outer layer of cations.", "space_group_within_0.05_A": "P2_1", "its_cut_leaves_two_like_faces": false, "the_crystal": {"coordination": 6.8, "bond_A": 2.139, "bader_charge_e": 2.67, "anions": ["4 O on 3 cations at 2.11 Å, -1.33 e", "4 O on 4 cations at 2.18 Å, -1.34 e"]}, "layers_of_cations_from_the_top": {"coordination": [6.9, 6.7, 6.7, 6.7, 6.7, 6.9], "bond_A": [2.086, 2.12, 2.117, 2.117, 2.12, 2.086], "bader_charge_e": [2.77, 2.66, 2.66, 2.66, 2.66, 2.77]}, "spacings_between_them_A": [2.818, 2.325, 2.825, 2.325, 2.818], "their_changes_from_the_crystal's_percent": [11.4, -8.1, 11.6, -8.1, 11.4], "each_face's_anions_and_any_foreign_ones_inside": {"top": ["4 F on 2 cations at 2.11 Å, -0.74 e", "2 O on 3 cations at 2.07 Å, -1.29 e"], "bottom": ["4 F on 2 cations at 2.11 Å, -0.74 e", "2 O on 3 cations at 2.07 Å, -1.29 e"]}, "cell_A": [[5.038, 0.0, 0.0], [-0.002, 5.249, 0.0], [0.0, 0.0, 29.6]], "fractional_positions": {"F": "0.0489 0.4630 0.7632; 0.9528 0.9686 0.7630; 0.4701 0.0555 0.7450; 0.5401 0.5524 0.7449; 0.9699 0.9611 0.2550; 0.0403 0.4642 0.2550; 0.4527 0.0483 0.2370; 0.5489 0.5539 0.2368", "Zr": "0.2119 0.7601 0.7216; 0.7146 0.5887 0.6263; 0.2140 0.5961 0.5476; 0.7140 0.4213 0.4524; 0.2146 0.4281 0.3737; 0.7118 0.2569 0.2784", "Hf": "0.7934 0.2599 0.7213; 0.2919 0.0881 0.6262; 0.7927 0.0962 0.5478; 0.2927 0.9210 0.4522; 0.7919 0.9288 0.3738; 0.2933 0.7569 0.2787", "O": "0.9520 0.5622 0.6834; 0.0525 0.0634 0.6828; 0.5627 0.2764 0.6640; 0.4391 0.7773 0.6636; 0.0084 0.3265 0.5950; 0.0003 0.8305 0.5948; 0.5010 0.3548 0.5790; 0.5077 0.8586 0.5789; 0.9374 0.4093 0.5107; 0.0636 0.9103 0.5099; 0.5635 0.1070 0.4902; 0.4372 0.6079 0.4893; 0.0076 0.1584 0.4211; 0.0010 0.6622 0.4210; 0.5004 0.1868 0.4052; 0.5084 0.6907 0.4050; 0.9394 0.2394 0.3364; 0.0626 0.7403 0.3360; 0.5521 0.9537 0.3172; 0.4520 0.4548 0.3166"}}, "notes_on_the_results": {"doubts": ["This film has left the phase that it was cut from, so its values are those of what it became, and its energy for each area isn't that phase's surface energy. ", "The bare film leaves this phase, so the energy of the change from it includes that, and is only rough. "]}, "run_times": ["a crystal's r²SCAN+rVV10 relaxation in VASP, with steps from PET-MAD, 6 runs (12 to 24 atoms): 219 to 776 s each on 16 vCPUs (AMD EPYC, Intel Xeon).", "a search of the faces with the learned potential PET-MAD, 5 runs (36 to 40 atoms): 232 to 698 s each on 16 vCPUs (AMD EPYC, Intel Xeon).", "a film's r²SCAN+rVV10 relaxation in VASP, with steps from PET-MAD, 14 runs (36 to 40 atoms): 726 to 4,295 s each on 16 vCPUs (AMD EPYC, Intel Xeon).", "relaxations with the learned potential PET-MAD, 3 runs (36 to 40 atoms): 41 to 91 s each on 8 vCPUs (AMD EPYC, Intel Xeon).", "a film's single points in VASP, in r²SCAN+rVV10, r²SCAN, PBEsol and the LDA, with Bader's charges by critic2, 2 runs (36 to 40 atoms): 469 to 553 s each on 16 vCPUs (AMD EPYC, Intel Xeon).", "a film's one-shot HSE06 single point in VASP, after one in r²SCAN+rVV10, 2 runs (36 to 40 atoms): 390 to 397 s each on 16 vCPUs (AMD EPYC, Intel Xeon).", "a film's HSE06 single point in VASP, after one in r²SCAN+rVV10, 2 runs (36 to 40 atoms): 1,795 to 2,094 s each on 32 vCPUs (AMD EPYC).", "a crystal's single points in VASP, in r²SCAN+rVV10, r²SCAN, PBEsol and the LDA, with Bader's charges by critic2 (12 atoms): 192 s on 8 vCPUs (AMD EPYC).", "a crystal's one-shot HSE06 single point in VASP, after one in r²SCAN+rVV10, 3 runs (12 atoms): 125 to 210 s each on 8 vCPUs (AMD EPYC).", "a crystal's HSE06 single point in VASP, after one in r²SCAN+rVV10 (12 atoms): 576 s on 16 vCPUs (Intel Xeon).", "a crystal's single points in VASP, in r²SCAN+rVV10, r²SCAN, PBEsol and the LDA, with Bader's charges by critic2, 2 runs (12 atoms): 215 to 322 s each on 16 vCPUs (AMD EPYC).", "a crystal's HSE06 single point in VASP, after one in r²SCAN+rVV10, 2 runs (12 atoms): 929 to 1,308 s each on 32 vCPUs (AMD EPYC).", "a molecule's r²SCAN+rVV10 relaxation in VASP, and its single points in the other functionals, 2 runs (2 to 3 atoms): 457 to 496 s each on 16 vCPUs (AMD EPYC)."]}